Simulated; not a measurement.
{"formula": "BaSb2F12", "space_group": "P-1", "property": "relaxed structure and formation energy", "method": {"name": "r²SCAN+rVV10", "program": "dft", "known_error": "On layered crystals in our tests, it missed measured formation enthalpies by 0.08 eV per atom and volumes by 1.9% on average; but in 131 F-rich crystals, r²SCAN+rVV10, mostly without a U, made every volume smaller than the measured one, by 6% on average. Its competing phases and elements may have used any of our builds. Put on one zero, their energies agreed within 0.13 meV per atom in nine of ten, but about one magnetic run in fifty ended in another state."}, "notes": ["The values with spin–orbit coupling rest on a further run, with no atom moved. All the others leave it out.", "The hull is built from a list of measured and predicted phases of these elements, in the same method. Most of those were relaxed by a learned potential and then loosely by DFT, which in a few left the potential's cell as it was.", "A label such as F1 counts that element's sites, in the structure's order.", "The formation energy is relative to bcc Ba, rhombohedral Sb and F₂ molecules.", "The gap of a halide in r²SCAN+rVV10 is typically 25 to 35% too narrow, by our tests."], "structure": {"cell": {"a": 4.916, "b": 4.923, "c": 8.864, "alpha": 101.96, "beta": 91.98, "gamma": 96.95}, "sites": [["Ba", "1a", 0, 0, 0], ["Sb", "2i", 0.4023, 0.3105, 0.7181], ["F", "2i", 0.1253, 0.4637, 0.8501], ["F", "2i", 0.1724, 0.9656, 0.7027], ["F", "2i", 0.2405, 0.4017, 0.547], ["F", "2i", 0.3116, 0.8524, 0.3812], ["F", "2i", 0.3781, 0.336, 0.2176], ["F", "2i", 0.4593, 0.7797, 0.092]], "relaxed_in": "r²SCAN+rVV10", "before_relaxation": {"source": "a calculated one from the Alexandria database", "space_group": "P1", "cell": {"a": 5.457, "b": 5.724, "c": 9.987, "alpha": 92.73, "beta": 104.92, "gamma": 115.55}, "sites": [["Ba", "1a", 0, 0, 0], ["Sb", "1a", 0.1764, 0.5207, 0.6961], ["Sb", "1a", 0.3995, 0.6991, 0.2449], ["F", "1a", 0.0609, 0.5329, 0.0755], ["F", "1a", 0.1388, 0.7873, 0.8083], ["F", "1a", 0.1884, 0.4429, 0.3378], ["F", "1a", 0.2386, 0.2536, 0.615], ["F", "1a", 0.2432, 0.9342, 0.2732], ["F", "1a", 0.4306, 0.7929, 0.6261], ["F", "1a", 0.505, 0.5916, 0.8618], ["F", "1a", 0.5068, 0.4544, 0.1664], ["F", "1a", 0.5738, 0.9339, 0.1217], ["F", "1a", 0.7396, 0.8727, 0.3946], ["F", "1a", 0.8409, 0.4533, 0.5524], ["F", "1a", 0.9553, 0.2711, 0.7978]]}}, "values": {"formation_energy_eV_per_atom": -2.937, "energy_above_hull_meV_per_atom": 0, "cohesive_energy_eV_per_atom": 4.17, "band_gap_eV": 5.88, "gap_is_direct": true, "least_direct_gap_eV": 5.88, "density_g_per_cm3": 4.86, "volume_Å3_per_atom": 13.86, "magnetic_order": "none", "formation_energy_with_spin_orbit_eV_per_atom": -2.931, "band_gap_with_spin_orbit_eV": 5.88, "least_direct_gap_with_spin_orbit_eV": 5.88, "dimensions_of_bonding": 2, "is_polar": false, "nearest_neighbours_Å": {"Sb–F": 1.85, "Ba–F": 2.76}, "neighbours": {"Ba": "12 F at 2.76 to 2.95 Å [BaF₁₂ cuboctahedron]", "Sb": "6 F at 1.85 to 1.95 Å [SbF₆ octahedron, angles 83 to 97°]", "F1 and F6": "1 Sb at 1.95 Å and 2 Ba at 2.79 to 2.95 Å", "F2 and F5": "1 Sb at 1.90 Å and 1 Ba at 2.76 to 2.77 Å", "F3 and F4": "1 Sb at 1.85 to 1.86 Å"}, "shortest_distances_of_other_pairs_Å": {"Ba–Sb": 3.7}, "lowest_mixture_of_other_formulas": [{"formula": "BaSbF7", "space_group": "P-1", "share_of_atoms": 0.6, "formation_energy_eV_per_atom": -3.183, "structure_is_by_analogy": true}, {"formula": "SbF5", "space_group": "I4/m", "share_of_atoms": 0.4, "formation_energy_eV_per_atom": -2.438, "structure_is_by_analogy": true}], "energy_above_that_mixture_meV_per_atom": -52}, "notes_on_the_results": {"notes": ["DFT reaches this structure both by itself and after a learned potential has taken the relaxation's first steps. No distortion of lower symmetry was looked for, except any that an order of spins or orbitals brings, so the crystal may be unstable against one.", "The crystal's relaxation began in space group P1 with 15 atoms in the primitive cell, and ended within 0.03 Å of the higher symmetry of space group P-1.", "Through its 12 F, Ba shares faces with 2 Sb, edges with 4 Ba, and corners with 6 Sb. Through its 6 F, Sb shares a face with 1 Ba, and corners with 3 Ba.", "The strongest bonds, judged by their lengths, form layers, and the shortest contact between those is F–F at 2.79 Å.", "Another structure of this formula, one from the Materials Project in space group P1, lies 40 meV per atom above the crystal.", "The relaxed crystal is itself among the listed phases, one from our own calculations.", "No moments survive from a start with parallel spins.", "The band gap is direct, at Γ."]}, "run_times": {"relaxation_and_ground_state": ["The learned potential PET-MAD, first guess at the structure, which DFT may not use (15 atoms): 15 s on 4 vCPUs (Intel Xeon).", "r²SCAN+rVV10 single point, 2 runs (15 atoms, spin-polarised): 12 s (50 k-points) and 12 s (40 k-points) on 16 vCPUs (AMD EPYC).", "r²SCAN+rVV10 single point (15 atoms, 32 k-points): 11 s on 4 vCPUs (AMD EPYC).", "r²SCAN+rVV10 relaxation, 4 runs (15 atoms): from 7 s (32 k-points, 2 steps) to 20 s (192 k-points, 2 steps) on 16 vCPUs (AMD EPYC), summing to 57 s.", "r²SCAN+rVV10 single point with band energies, 2 runs (15 atoms, 48 k-points): 8 s (bands at 37 k-points) and 17 s (bands at 184 k-points) on 16 vCPUs (AMD EPYC).", "r²SCAN+rVV10+SOC single point with band energies (15 atoms, 32 k-points, bands at 13 k-points): 19 s on 16 vCPUs (AMD EPYC).", "Together these used 35 vCPU-minutes."]}}